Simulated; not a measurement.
{"formula": "Ba(H2S)(SH)2", "space_group": "Pmc2_1", "property": "refractive index and optical absorption", "method": {"name": "r²SCAN+rVV10 by independent particles, moved to HSE06's gap, without excitons, local fields, phonons or spin–orbit coupling", "program": "dft", "known_error": "In our tests on 54 crystals with direct gaps over 1.2 eV, it missed the refractive index measured below the gap by 3% on average, while Abbe numbers were about a quarter too high, and absorption near the edge was often only half the measured."}, "notes": ["Local fields would lower the index and the absorption most for light polarised perpendicular to its layers. In our tests on four layered semiconductors, that index less the one within the layers was 0.2 to 0.6 too high, so a large birefringence may be half the real one, and a small one many times too small or of the wrong sign.", "The remaining notes are on the crystal's structure and ground state.", "The gap in r²SCAN+rVV10 is typically 20 to 30% too narrow, by our tests."], "values": {"refractive_index_at_long_wavelengths": 1.89, "electronic_permittivity": 3.57, "refractive_index_at_589_nm": 1.94, "refractive_index_at_589_nm_by_polarisation": {"along a": 1.96, "along b": 1.99, "along c": 1.87}, "birefringence_at_long_wavelengths": 0.104, "birefringence_at_589_nm": 0.119, "abbe_number": 26, "onset_of_direct_absorption_at_1_per_μm_eV": 4.96, "onset_above_band_gap_eV": 0.1, "onset_of_direct_absorption_at_10_per_μm_eV": 5.34, "direct_absorption_at_589_nm_per_μm": 0, "efficiency_of_an_ideal_solar_cell_0.5_μm_thick_by_direct_absorption_percent": 0.0}, "structure": {"cell": {"a": 4.536, "b": 8.057, "c": 8.242}, "sites": [["Ba", "2a", 0, 0.1374, 0], ["H", "2b", 0.5, 0.197, 0.3488], ["H", "2b", 0.5, 0.471, 0.8446], ["H", "4c", 0.2173, 0.3704, 0.5777], ["S", "2a", 0, 0.2579, 0.6179], ["S", "2b", 0.5, 0.0475, 0.2757], ["S", "2b", 0.5, 0.4178, 0.9995]], "relaxed_in": "r²SCAN+rVV10", "starting_structure": "a calculated one from the Open Quantum Materials Database"}, "ground_state": {"method": "r²SCAN+rVV10", "program": "dft", "energy_above_hull_meV_per_atom": 0, "magnetic_order": "none"}, "notes_on_the_results": {"notes": ["Every transition is moved up by 0.74 eV, which makes the least direct gap 4.86 eV, as in HSE06. That is also its band gap.", "The transition across r²SCAN+rVV10's least direct gap, at Γ, is weak: its Kane energy 2|p|²/m is 0.62 eV, as a mean over polarisations (1.9 along a, 0.00 along b and 0.00 along c). The first transition at that point whose mean Kane energy is 1 eV or more lies 0.35 eV higher.", "Some polarisation reaches 1 per μm at 4.88 eV, and at 5.09 eV all of them do, a spread of 0.20 eV. By axis, it is first reached at 4.88 eV along a, 5.03 eV along b and 5.09 eV along c.", "Up to 12 eV, the mean ε₂, smoothed by 0.1 eV, has 5 peaks, of which the lowest in energy and the most prominent are 4.7 at 5.8 eV, 4.8 at 6.3 eV, 4.9 at 7.6 eV and 4.1 at 9.0 eV.", "The onsets share the error of HSE06's gap. In our tests on crystals other than halides to which it gave 4 to 6 eV, HSE06 missed 14 measured band gaps by 0.4 eV on average, nearly always too narrow, and 28 edges of absorption by as much, either way."]}, "run_times": {"this_property": ["HSE06 single point (16 atoms, 16 k-points): 7 s on 16 vCPUs (AMD EPYC).", "r²SCAN+rVV10 single point with independent-particle optics (16 atoms, 54 k-points, 102 bands, k·p interpolation between the k-points): 46 s on 4 vCPUs (Intel Xeon).", "r²SCAN+rVV10 single point with independent-particle optics (16 atoms, 54 k-points, 1 k-point for the optics, 42 empty bands): 27 s on 4 vCPUs (Intel Xeon).", "Together these used 6.7 vCPU-minutes."]}}